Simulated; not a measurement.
{"formula": "Na3ScSb2Se6", "space_group": "C2/m", "property": "band gap", "method": {"name": "HSE06, without phonons or spin–orbit coupling, but for the values that name the coupling", "program": "dft", "known_error": "In our tests on 150 semiconductors to which it gave 1 to 4 eV, HSE06 missed the measured gap by 0.3 eV on average, and was up to about 1 eV too narrow in ionic ones."}, "notes": ["HSE06's band edges were sought on its k-mesh, at points where the ground state's bands lie at or near their edges, and where its own levels pointed to a narrower gap. So a place that symmetry doesn't fix is usually taken from those bands, and is only rough.", "The change that spin–orbit coupling makes to the gap is from HSE06 made self-consistent with it.", "In our tests on 16 gaps under 4 eV, HSE06 with the coupling was 0.2 eV narrower than measured on average, and it can be 1 eV narrower in an ionic crystal.", "Coordinates of k are in the reciprocal axes of the conventional cell."], "values": {"band_gap_eV": 1.71, "gap_type": "indirect", "valence_top_at": "zone-boundary point k = (0, 1, 0)", "conduction_bottom_at": "near k = (0, 0, 0.25)", "least_direct_gap_eV": 2.01, "least_direct_gap_at": "near k = (0.06, 0, 0.24)", "band_gap_with_spin_orbit_eV": 1.64, "least_direct_gap_with_spin_orbit_eV": 1.94}, "structure": {"cell": {"a": 7.031, "b": 12.184, "c": 7.247, "beta": 108.91}, "sites": [["Na", "2a", 0, 0, 0], ["Na", "4g", 0, 0.3262, 0], ["Sc", "2d", 0, 0.5, 0.5], ["Sb", "4h", 0, 0.1655, 0.5], ["Se", "4i", 0.2571, 0, 0.7303], ["Se", "8j", 0.2361, 0.3402, 0.7286]], "relaxed_in": "r²SCAN+rVV10", "starting_structure": "a calculated one from the Alexandria database"}, "ground_state": {"method": "r²SCAN+rVV10", "program": "dft", "energy_above_hull_meV_per_atom": 16, "band_gap_eV": 1.46, "band_gap_with_spin_orbit_eV": 1.39, "magnetic_order": "none"}, "run_times": {"this_property": ["HSE06 single point with band energies, 2 runs (12 atoms): 21 s (4×4×4 k-mesh, bands at 2 k-points) and 23 s (18 k-points, bands at 3 k-points) on 16 vCPUs.", "HSE06+SOC single point with band energies (12 atoms, 18 k-points, bands at 3 k-points): 1.8 min on 32 vCPUs (Intel Xeon).", "Together these used 68 vCPU-minutes."]}}